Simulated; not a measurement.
{"formula": "Sc2IrPdAl4", "space_group": "Amm2", "property": "Bader charges", "method": {"name": "r²SCAN, with Bader's analysis of the density", "program": "our DFT code", "known_error": "In our tests on over 100 crystals, our DFT code's and VASP's mean charges of an element differed by 0.01 e in the median, and by about 0.3 e at most, in perchlorates, where our DFT code's match a calculation with all the electrons."}, "notes": ["Sites are numbered by element in the order of the structure's list, and are given only where an element's atoms differ by 0.05 e or more.", "A Bader charge is not an oxidation state: in a salt it's usually smaller, and in an alloy it also counts how the atoms share the space.", "Our own script averages the atoms' charges, and gives any maximum of the density on a bond between two like atoms of a non-metal or metalloid to those atoms.", "Electrons between the atoms, as in an electride, count as an atom's unless the density has a maximum there.", "The values leave out spin–orbit coupling."], "values": {"mean_charges_e": {"Sc": 1.59, "Ir": -4.36, "Pd": -3.31, "Al": 1.13}, "charges_of_unlike_sites_e": {"Al1": 1.21, "Al2": 1.04}, "mean_basin_volumes_Å3": {"Sc": 11.6, "Ir": 36.7, "Pd": 31.2, "Al": 11.7}}, "structure": {"cell": {"a": 6.87, "b": 4.154, "c": 9.654}, "sites": [["Sc", "2a", 0, 0, 0], ["Sc", "2b", 0.5, 0, 0.1432], ["Ir", "2a", 0, 0, 0.2813], ["Pd", "2b", 0.5, 0, 0.862], ["Al", "4c", 0.1965, 0, 0.7146], ["Al", "4c", 0.3004, 0, 0.4295]], "relaxed_in": "r²SCAN", "starting_structure": "a calculated one from the Open Quantum Materials Database"}, "ground_state": {"method": "r²SCAN", "program": "our DFT code", "energy_above_hull_meV_per_atom": 40, "magnetic_order": "none"}, "run_times": {"this_property": ["Our DFT code, r²SCAN single point with Bader charges (8 atoms, 600 k-points): 34 s on 4 vCPUs (AMD EPYC)."]}}